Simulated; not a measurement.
{"material": "amorphous SiO₂/largely crystalline HfO₂ with an oxide layer of 75% Zr and 25% Na", "family": "dipole layers between amorphous silica and largely crystalline hafnia", "design": {"dopant": "Zr", "codopant": "Na", "share": 25}, "added_cations_1e14_per_cm2": {"Na": 1.81, "Zr": 5.44}, "method": "Learned potentials made this structure. NEP89 quenched the two films, and PET-MAD relaxed them, and then, with every mass set to 25 u, melted the middle of the stack at 5000 K, held it at 3200 K for 4.5 ps, cooled it to 1400 K in 9 ps and then to 100 K, and relaxed it. r²SCAN at 500 eV (PAW, Γ point, dipole correction) then relaxed it for up to 12 steps, towards 0.12 eV/Å. Atoms tagged 0 stayed where the potentials put them, and those tagged 2 moved as one body. The undoped stacks' and crystalline oxides' values were calculated beforehand in the DFT code, with the same PAW files. A threshold shift is the vacuum step of a blank, which is the same stack with a layer of HfO₂, less this stack's.", "check_against_measurements": "This method missed its check: for six elements, differences between mean shifts were 0.32 V off, where 0.25 was allowed and predicting no change gives 0.44. That supports a large change's direction, and not its size. The other quantities are unchecked. No measured shift was compared for Na. No measured shift was compared for Zr.", "limits": "There is no silicon channel, gate metal or fixed charge, and the layer was put at the interface by hand. The potentials have no explicit long-range electrostatics. PET-MAD's energies favour large dipoles more than r²SCAN's do, so it probably exaggerates differences between layers. The slab's free faces can set its gap. The melt's height is fixed by an assumed volume for each oxide, which the added thickness mostly repeats.", "note": "This is one small glass. Its step scatters from glass to glass by 0.6 to 1.2 V, depending on the layer, so only the mean of many is a prediction. A state's shares are as the DFT code divides it among the atoms, and another division would give other shares.", "zero_of_the_shifts": "The blank only adds HfO₂ to HfO₂, which should shift nothing, yet its vacuum step lies 0.26 ± 0.05 V from that of the stack with no layer, for an unknown cause. So the zero of these shifts is unsure by about that much, and those from the blank were mostly more negative than the measured ones.", "threshold_shift_of_all_cells_V": {"mean": -0.462, "standard_error": 0.076, "cells": 128, "mean_from_the_stack_with_no_layer": -0.198}, "r2SCAN": {"vacuum_step_hafnia_less_silica_eV": -1.17, "slab_gap_eV": 4.255, "highest_filled_state_shares": {"O": 0.94, "Si": 0.0, "Hf": 0.05, "Zr": 0.01, "Na": 0.0}, "lowest_empty_state_shares": {"O": 0.34, "Si": 0.0, "Hf": 0.16, "Zr": 0.5, "Na": 0.0}, "threshold_shift_V": -0.688, "largest_force_left_eV_per_angstrom": 0.085, "dopants": {"Na": {"effective_coordination_number": 4.48, "oxygen_bond_angstrom": 2.401, "share_of_its_oxygens_on_Si": 0.4, "share_of_its_oxygens_on_Hf": 0.6}, "Zr": {"effective_coordination_number": 5.35, "oxygen_bond_angstrom": 2.074, "share_of_its_oxygens_on_Si": 0.19, "share_of_its_oxygens_on_Hf": 0.78}}, "Si_O_Si_bridges": 45, "oxygens_on_one_Si": 6, "O_O_bonds": 0}, "structure_from_the_learned_potentials": {"cell_angstrom": [10.5, 10.5, 29.0], "elements": "O O Si O Si O O O O O Si Si O O O O O O O Si O O Si O O O O O Si O O O O Si O Si O Si O O Si O O O Si O O O Si O Si Si Si Si Si O O O O O O O O O Si Si Si Si O Si O Si Hf O O O Hf Hf O O O O O O Hf Hf O O O O O O O O O O O O O O O Hf Hf O O Hf Hf O O Hf Hf O O O Hf O O Hf Hf Hf O Hf O O O O O Hf O O Hf Hf O Hf O O O O Hf Hf O O Hf Hf O O O O O Zr O Zr O O Na O Zr O Zr O O Na Zr Zr O", "tags": "000100110111100000111011001101010000010101100100101111111100111110000000112212212121222121111221222222112111122221221122112121122211211112121112111111111111111111111", "positions_angstrom": [[3.497, 2.172, 6.314], [4.709, 10.22, 8.641], [0.591, 2.062, 8.676], [7.337, 2.488, 9.289], [2.102, 1.363, 6.324], [1.678, 7.81, 5.216], [0.67, 0.152, 11.769], [9.94, 2.112, 17.532], [9.574, 1.588, 8.332], [8.724, 0.547, 10.578], [7.204, 4.024, 9.661], [9.466, 5.293, 11.288], [6.265, 4.302, 10.906], [1.025, 2.388, 5.659], [9.637, 4.157, 6.407], [4.038, 8.484, 5.868], [7.383, 0.137, 8.283], [5.687, 0.768, 6.474], [4.682, 7.801, 10.896], [4.872, 4.672, 11.576], [0.724, 2.221, 10.246], [10.448, 8.305, 8.949], [4.443, 1.027, 9.649], [8.654, 4.418, 10.217], [1.365, 6.654, 7.597], [8.922, 6.267, 8.028], [8.042, 7.687, 10.062], [2.316, 7.611, 9.849], [2.509, 8.99, 5.974], [9.164, 8.895, 12.078], [2.26, 10.498, 5.449], [2.963, 0.989, 10.377], [4.19, 7.248, 8.245], [8.236, 1.189, 9.151], [9.948, 6.637, 5.682], [6.011, 10.142, 7.616], [7.526, 5.428, 5.987], [3.804, 6.961, 9.816], [5.747, 3.474, 6.389], [3.998, 0.946, 13.278], [4.978, 2.168, 6.929], [10.278, 6.306, 10.343], [4.533, 3.268, 12.347], [4.911, 2.234, 8.572], [9.001, 5.64, 6.536], [8.501, 6.288, 12.218], [5.216, 6.1, 6.349], [1.629, 1.094, 7.873], [1.65, 1.439, 11.308], [0.963, 3.523, 8.036], [5.106, 7.475, 12.431], [9.386, 7.15, 9.28], [5.182, 1.689, 12.494], [7.705, 0.854, 14.277], [8.057, 7.789, 11.697], [3.908, 5.405, 10.425], [5.184, 5.837, 12.681], [1.89, 2.378, 12.562], [6.573, 4.87, 8.442], [2.074, 9.091, 7.527], [6.653, 8.04, 12.493], [5.431, 1.146, 10.954], [8.971, 0.664, 13.243], [7.076, 9.959, 14.882], [9.519, 10.487, 11.888], [6.244, 4.941, 6.835], [4.938, 7.596, 6.877], [1.471, 7.997, 8.522], [6.199, 8.6, 7.149], [1.042, 6.544, 5.998], [1.518, 5.007, 5.714], [0.704, 3.779, 6.434], [10.025, 9.064, 19.656], [4.844, 5.226, 20.069], [6.419, 6.51, 21.968], [9.919, 3.987, 21.779], [6.45, 3.682, 19.641], [8.169, 5.395, 22.261], [8.165, 9.274, 23.714], [8.117, 10.451, 20.071], [6.419, 3.986, 21.777], [8.309, 2.552, 19.75], [2.918, 6.51, 21.97], [1.382, 6.932, 14.254], [4.668, 5.396, 22.26], [1.167, 0.147, 22.246], [8.172, 6.835, 23.781], [8.161, 5.162, 20.091], [9.918, 1.267, 21.96], [4.703, 10.028, 20.037], [6.296, 7.54, 18.453], [7.528, 4.16, 15.385], [6.506, 5.019, 18.035], [4.666, 9.275, 23.718], [4.669, 6.834, 23.784], [4.801, 7.759, 16.265], [6.416, 9.238, 21.765], [4.667, 4.021, 23.73], [9.919, 6.513, 21.959], [4.666, 1.579, 23.775], [9.919, 9.241, 21.763], [6.419, 7.985, 23.351], [4.737, 6.212, 18.109], [3.429, 7.569, 18.899], [2.918, 9.236, 21.764], [8.22, 6.383, 18.42], [10.06, 3.622, 19.572], [9.49, 4.663, 17.856], [8.335, 7.901, 19.774], [1.167, 5.395, 22.259], [9.919, 7.983, 23.346], [1.169, 4.021, 23.731], [1.168, 1.579, 23.777], [2.124, 10.012, 17.822], [2.918, 7.984, 23.351], [2.918, 1.262, 21.959], [0.537, 3.298, 15.042], [5.913, 3.661, 16.332], [9.918, 2.729, 23.358], [6.418, 2.728, 23.357], [8.315, 1.665, 15.562], [0.738, 0.323, 16.75], [8.167, 4.021, 23.733], [1.004, 5.171, 20.098], [2.917, 3.986, 21.775], [9.836, 5.579, 15.19], [4.084, 7.91, 13.59], [4.667, 0.146, 22.245], [1.164, 6.834, 23.781], [6.418, 1.262, 21.962], [9.348, 3.529, 16.066], [3.024, 3.623, 19.743], [8.168, 1.579, 23.779], [2.771, 9.414, 19.601], [1.076, 10.45, 20.206], [8.104, 7.391, 16.397], [1.218, 7.994, 19.97], [1.167, 9.274, 23.717], [0.048, 7.383, 15.928], [8.168, 0.149, 22.245], [10.199, 7.253, 18.022], [0.23, 9.294, 15.579], [6.543, 9.155, 19.675], [2.918, 2.728, 23.355], [2.818, 4.698, 14.315], [1.975, 1.023, 15.372], [1.307, 2.679, 19.476], [4.705, 2.646, 19.622], [9.651, 10.103, 17.982], [2.913, 2.414, 14.364], [10.394, 4.474, 12.256], [1.605, 6.518, 18.682], [4.642, 5.289, 16.248], [1.922, 6.847, 16.634], [2.328, 9.695, 13.732], [6.692, 2.491, 17.805], [3.369, 6.57, 15.095], [6.581, 1.63, 13.33], [0.833, 4.945, 13.926], [6.759, 10.083, 17.841], [2.981, 4.977, 18.283], [7.677, 6.039, 14.326], [6.576, 8.702, 16.361], [8.206, 1.133, 18.226], [4.605, 2.606, 15.402]]}, "structure_after_r2SCAN": {"cell_angstrom": [10.5, 10.5, 29.0], "elements": "O O Si O Si O O O O O Si Si O O O O O O O Si O O Si O O O O O Si O O O O Si O Si O Si O O Si O O O Si O O O Si O Si Si Si Si Si O O O O O O O O O Si Si Si Si O Si O Si Hf O O O Hf Hf O O O O O O Hf Hf O O O O O O O O O O O O O O O Hf Hf O O Hf Hf O O Hf Hf O O O Hf O O Hf Hf Hf O Hf O O O O O Hf O O Hf Hf O Hf O O O O Hf Hf O O Hf Hf O O O O O Zr O Zr O O Na O Zr O Zr O O Na Zr Zr O", "tags": "000100110111100000111011001101010000010101100100101111111100111110000000112212212121222121111221222222112111122221221122112121122211211112121112111111111111111111111", "positions_angstrom": [[3.497, 2.172, 6.314], [4.709, 10.22, 8.641], [0.591, 2.062, 8.676], [7.334, 2.487, 9.32], [2.102, 1.363, 6.324], [1.678, 7.81, 5.216], [0.731, 0.143, 11.698], [10.114, 2.26, 17.362], [9.574, 1.588, 8.332], [8.743, 0.517, 10.552], [7.22, 4.035, 9.66], [9.503, 5.274, 11.246], [6.312, 4.398, 10.908], [1.025, 2.388, 5.659], [9.637, 4.157, 6.407], [4.038, 8.484, 5.868], [7.383, 0.137, 8.283], [5.687, 0.768, 6.474], [4.755, 7.835, 10.819], [4.908, 4.732, 11.572], [0.739, 2.236, 10.238], [10.448, 8.305, 8.949], [4.466, 1.027, 9.639], [8.686, 4.411, 10.173], [1.365, 6.654, 7.597], [8.922, 6.267, 8.028], [8.072, 7.702, 10.042], [2.327, 7.632, 9.851], [2.509, 8.99, 5.974], [9.237, 8.902, 12.066], [2.26, 10.498, 5.449], [2.992, 0.988, 10.345], [4.19, 7.248, 8.245], [8.236, 1.189, 9.151], [9.948, 6.637, 5.682], [6.011, 10.142, 7.616], [7.526, 5.428, 5.987], [3.814, 6.983, 9.807], [5.747, 3.474, 6.389], [4.128, 0.99, 13.248], [4.978, 2.168, 6.929], [10.314, 6.29, 10.304], [4.603, 3.309, 12.312], [4.911, 2.234, 8.572], [9.001, 5.64, 6.536], [8.562, 6.296, 12.173], [5.216, 6.1, 6.349], [1.629, 1.094, 7.873], [1.69, 1.445, 11.268], [0.963, 3.523, 8.036], [5.176, 7.551, 12.356], [9.404, 7.144, 9.267], [5.284, 1.738, 12.447], [7.823, 0.968, 14.173], [8.131, 7.803, 11.667], [3.914, 5.439, 10.437], [5.196, 5.918, 12.669], [1.981, 2.389, 12.498], [6.573, 4.87, 8.442], [2.074, 9.091, 7.527], [6.728, 8.068, 12.452], [5.48, 1.159, 10.917], [9.093, 0.74, 13.168], [7.165, 10.073, 14.707], [9.59, 10.491, 11.84], [6.244, 4.941, 6.835], [4.938, 7.596, 6.877], [1.471, 7.997, 8.522], [6.199, 8.6, 7.149], [1.042, 6.544, 5.998], [1.518, 5.007, 5.714], [0.704, 3.779, 6.434], [10.222, 9.226, 19.454], [5.022, 5.402, 19.856], [6.612, 6.691, 21.749], [10.112, 4.168, 21.559], [6.64, 3.856, 19.437], [8.362, 5.575, 22.041], [8.358, 9.454, 23.495], [8.302, 10.625, 19.865], [6.612, 4.166, 21.557], [8.488, 2.73, 19.552], [3.112, 6.69, 21.75], [1.501, 7.032, 14.049], [4.862, 5.576, 22.041], [1.36, 0.328, 22.027], [8.365, 7.016, 23.561], [8.338, 5.346, 19.883], [10.111, 1.447, 21.741], [4.89, 10.188, 19.818], [6.47, 7.708, 18.256], [7.679, 4.242, 15.165], [6.688, 5.184, 17.813], [4.859, 9.455, 23.499], [4.862, 7.015, 23.564], [4.952, 7.858, 16.098], [6.609, 9.419, 21.545], [4.86, 4.202, 23.51], [10.112, 6.693, 21.739], [4.86, 1.76, 23.556], [10.112, 9.422, 21.543], [6.613, 8.165, 23.132], [4.914, 6.367, 17.89], [3.612, 7.721, 18.689], [3.112, 9.416, 21.545], [8.399, 6.558, 18.221], [10.248, 3.776, 19.378], [9.65, 4.814, 17.673], [8.525, 8.077, 19.56], [1.361, 5.576, 22.04], [10.112, 8.163, 23.126], [1.362, 4.202, 23.512], [1.361, 1.759, 23.558], [2.266, 10.08, 17.602], [3.112, 8.165, 23.132], [3.111, 1.442, 21.74], [0.69, 3.427, 14.93], [6.077, 3.792, 16.145], [10.112, 2.909, 23.139], [6.611, 2.908, 23.137], [8.438, 1.754, 15.468], [0.873, 0.444, 16.591], [8.36, 4.201, 23.513], [1.203, 5.334, 19.882], [3.11, 4.166, 21.556], [9.972, 5.696, 15.044], [4.155, 8.069, 13.469], [4.86, 0.326, 22.025], [1.357, 7.014, 23.561], [6.611, 1.443, 21.743], [9.494, 3.673, 15.918], [3.205, 3.81, 19.526], [8.361, 1.76, 23.56], [2.964, 9.56, 19.388], [1.267, 10.617, 19.977], [8.254, 7.55, 16.203], [1.406, 8.149, 19.774], [1.36, 9.454, 23.498], [0.213, 7.526, 15.714], [8.361, 0.329, 22.026], [10.382, 7.397, 17.802], [0.393, 9.436, 15.369], [6.737, 9.324, 19.47], [3.111, 2.908, 23.135], [2.931, 4.791, 14.154], [2.12, 1.168, 15.262], [1.503, 2.852, 19.258], [4.887, 2.832, 19.41], [9.789, 10.235, 17.775], [3.056, 2.535, 14.261], [10.429, 4.435, 12.189], [1.789, 6.686, 18.47], [4.816, 5.412, 16.028], [2.093, 6.997, 16.421], [2.45, 9.801, 13.684], [6.872, 2.662, 17.622], [3.507, 6.664, 14.912], [6.716, 1.758, 13.221], [0.946, 5.044, 13.775], [6.928, 10.249, 17.645], [3.165, 5.147, 18.05], [7.792, 6.195, 14.287], [6.699, 8.839, 16.202], [8.37, 1.293, 18.028], [4.752, 2.697, 15.29]]}, "run_times": ["melt and quench of 2 cells with the learned potential PET-MAD, 64 runs (165 atoms): 2,110 to 6,546 s each on 4 vCPUs (AMD EPYC, Intel Xeon).", "r²SCAN relaxation, 128 runs (165 atoms): 109 to 1,124 s each on 16 vCPUs (AMD EPYC, Intel Xeon).", "HSE06 single point, 4 runs (165 atoms): 453 to 757 s each on 16 vCPUs (AMD EPYC)."]}